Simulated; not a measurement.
{"formula": "Ca3PdPt8", "space_group": "R-3m", "property": "orbital make-up of the electronic states", "method": {"name": "r²SCAN, with Löwdin's projections of the states", "program": "our DFT code", "known_error": "In our tests on 61 crystals, our DFT code and VASP agreed within 0.05 eV on a centre and 1 point on a share nine times in ten, but another choice of orbitals often changes a share by 10 to 60% of itself, and typically moves a centre by 0.1 eV, or by 0.3 for an early metal's d and 0.7 for a metal's p."}, "notes": ["Our DFT code projects the states on free atoms' orbitals, made orthogonal by Löwdin's method, and our own script averages over energy, so counts and shares are approximate.", "A shell's centre is the mean energy of the middle 80% of its filled states, over all its element's atoms, and its marks are the means around their 10% and 90% points. Its count includes its share of the bonds, so a formally empty shell has one too.", "Energies are from the Fermi level, and states are counted down to −12 eV. A shell may have gaps between its marks, so its centre is a mean and needn't be a level. Weight in a distant band can pull a mark far out, and the centre too.", "Densities of states are of both spins, and are converged to about 5%, except beside narrow peaks and in dips. Those at the Fermi level are averaged over about 0.1 eV, so beside a steep edge they take in its tail.", "The rest of the states lies in shells that aren't named, such as most elements' outer s, or in no orbital, as between the atoms. Most metals' empty p shells aren't projected on, so their neighbours' counts and shares take in part of that weight.", "The empty d shell of Ca is projected on for the shares, and not for the counts.", "The d shell of Ca is wide enough to take in part of the neighbours' states, so its weight at the Fermi level can be too high.", "These states are calculated without spin–orbit coupling, which would split Pt 5d."], "caution": "The crystal's structure or ground state is in some doubt; see the notes after the results.", "structure": {"cell": {"a": 5.377, "c": 26.392}, "sites": [["Ca", "3a", 0, 0, 0], ["Ca", "6c", 0, 0, 0.1404], ["Pd", "3b", 0, 0, 0.5], ["Pt", "6c", 0, 0, 0.3326], ["Pt", "18h", 0.1653, 0.8347, 0.2493]], "relaxed_in": "r²SCAN", "starting_structure": "a calculated one from the Open Quantum Materials Database"}, "values": {"filled_shells": {"Pd 4d": {"electrons_per_atom": 9.3, "centre_eV": -3.15, "lower_mark_eV": -5.1, "upper_mark_eV": -1.4}, "Pt 5d": {"electrons_per_atom": 9.1, "centre_eV": -3.27, "lower_mark_eV": -5.5, "upper_mark_eV": -1.1}}, "states_at_the_fermi_level_per_eV_per_atom": 0.61, "mean_states_per_eV_per_atom_in_ranges_from_the_fermi_level": {"−1.5 to 0 eV": 0.88, "−0.3 to 0 eV": 0.52, "0 to 0.3 eV": 0.68, "0 to 1.5 eV": 0.42}, "shares_at_the_fermi_level_percent": {"Pt 5d": 75, "Pd 4d": 6, "Ca 3d": 4, "the rest": 15}, "states_at_the_fermi_level_per_eV_per_atom_of_its_element": {"Ca 3d": 0.11, "Pd 4d": 0.43, "Pt 5d": 0.69}}, "ground_state": {"method": "r²SCAN", "program": "our DFT code", "energy_above_hull_meV_per_atom": 38, "magnetic_order": "none"}, "notes_on_the_results": {"notes": ["Within 1.5 eV of the Fermi level the density of states, per eV and atom and averaged over about 0.1 eV, is highest (1.55) at −1.45 eV. Within 1.5 eV of the Fermi level it is lowest (0.26) at +1.05 eV.", "The remaining notes are on the crystal's structure and ground state.", "Another structure of this formula, one from Alexandria in space group R3m, lies 26 meV per atom below the crystal."]}, "run_times": {"this_property": ["Our DFT code, r²SCAN single point with density of states, 2 runs (12 atoms, 8×8×8 k-mesh, 14×14×14 k-mesh for the density of states): 28 to 99 s each on 16 vCPUs.", "Of these, the runs added for the analysis of the shells (methods run: r²SCAN) used 26 vCPU-minutes.", "Of these, the runs added for the analysis of the Fermi level (methods run: r²SCAN) used 7.5 vCPU-minutes.", "A calculation may also rest on runs that weren't added for it."]}}